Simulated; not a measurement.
{"formula": "Mn2Rh9Pd", "space_group": "P4/mmm", "property": "altermagnetism and spin splitting", "method": {"name": "r²SCAN", "program": "dft", "known_error": "Its classing of a given order agreed with a second analysis for all 137 antiferromagnets in our tests, so it is as sure as the calculated order and structure."}, "notes": ["The remaining notes are on the crystal's structure and ground state.", "r²SCAN can give a metal moments that are too large, or that the real one lacks, and can choose the wrong order."], "values": {"is_altermagnet": false, "largest_spin_moment_within_a_sphere_μB": 3.68}, "structure": {"cell": {"a": 3.803, "c": 11.462}, "sites": [["Mn", "2g", 0, 0, 0.3336], ["Rh", "1c", 0.5, 0.5, 0], ["Rh", "2e", 0, 0.5, 0.5], ["Rh", "2h", 0.5, 0.5, 0.3347], ["Rh", "4i", 0, 0.5, 0.1692], ["Pd", "1a", 0, 0, 0]], "relaxed_in": "r²SCAN", "starting_structure": "a calculated one from the Alexandria database"}, "ground_state": {"method": "r²SCAN", "program": "dft", "energy_above_hull_meV_per_atom": 66, "magnetic_order": "antiferromagnetic"}, "notes_on_the_results": {"notes": ["In the calculated order, spins are opposed in 1/5 of the Mn–Mn pairs at 3.81 Å and in half at 5.38 Å. The real crystal's pattern can be another.", "It isn't an altermagnet, since a translation takes one spin's atoms to the other's, which makes the two spins' bands the same at every k-point. None of the orders that were searched is one."]}}